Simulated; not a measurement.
{"formula": "EuCrO4(OH)", "space_group": "P2_1/c", "property": "magnetic ground state among collinear orders", "method": {"name": "r²SCAN", "program": "dft", "known_error": "On compounds whose moments are Eu's in our tests, it told rightly whether a magnet has a net moment or is an antiferromagnet in 40 of 65, gave a net moment to 25 of the 51 antiferromagnets, and gave moments to all 6 that have no magnetic order. Its competing phases and elements may have used any of our builds. Put on one zero, their energies agreed within 0.13 meV per atom in nine of ten, but about one magnetic run in fifty ended in another state."}, "notes": ["The moments are spins alone, and a site's is that within a sphere whose radius is about 0.4 of its atom's shortest bond.", "A label such as Eu1 counts that element's sites, in the structure's order.", "r²SCAN puts Eu's filled 4f levels too high, which narrows the gap of a compound of divalent Eu or closes it, and its volume can be 5% too small. It also binds trivalent Eu too weakly, by about 0.6 eV for each Eu atom beyond its usual error, in our test against measurement.", "Beside the open 4f shell of trivalent Ce, Eu or Yb, the gap in r²SCAN usually opens at the 4f levels, and was 4 to 8 times too narrow in our tests on five oxides."], "caution": "Some of these results are doubtful; see the notes after them.", "values": {"magnetic_order": "ferromagnetic", "kind_of_order_is_decided_in_this_method": false, "net_moment_μB_per_formula_unit": 6.0, "magnetisation_T": 0.7, "site_moments_μB": {"Eu1": 5.93, "Eu2": 5.95}, "list_of_orders": [{"order": "parallel spins", "energy_meV_per_magnetic_atom": 0}, {"order": "spins opposed in none of the Eu1–Eu1 pairs at 3.77 Å, none of the Eu1–Eu2 pairs at 3.78 Å, none at 4.56 Å and all at 5.80 Å", "energy_meV_per_magnetic_atom": 0.6}, {"order": "spins opposed in none of the Eu1–Eu1 pairs at 3.77 Å, 1/4 of the Eu1–Eu2 pairs at 3.78 Å, 1/4 at 4.56 Å and 1/4 at 5.80 Å", "energy_meV_per_magnetic_atom": 0.7}, {"order": "spins opposed in all of the Eu1–Eu1 pairs at 3.77 Å, none of the Eu1–Eu2 pairs at 3.78 Å, none at 4.56 Å and all at 5.80 Å", "energy_meV_per_magnetic_atom": 1.3}]}, "structure": {"cell": {"a": 8.318, "b": 11.513, "c": 11.387, "beta": 132.95}, "sites": [["Eu", "4e", 0.2127, 0.0591, 0.3441], ["Eu", "4e", 0.2679, 0.5741, 0.1849], ["Cr", "4e", 0.1321, 0.1741, -0.0005], ["Cr", "4e", 0.4019, 0.6902, 0.5395], ["O", "4e", 0.0315, 0.5498, 0.9031], ["O", "4e", 0.0561, 0.5909, 0.6528], ["O", "4e", 0.0949, 0.1886, 0.439], ["O", "4e", 0.1277, 0.1706, 0.1406], ["O", "4e", 0.2148, 0.6197, 0.3679], ["O", "4e", 0.2977, 0.7418, 0.6096], ["O", "4e", 0.3715, 0.1283, 0.0772], ["O", "4e", 0.4002, 0.1015, 0.8255], ["O", "4e", 0.4805, 0.0092, 0.6266], ["O", "4e", 0.4969, 0.7003, 0.0115], ["H", "4e", 0.0404, 0.121, 0.6563], ["H", "4e", 0.4589, 0.5813, 0.8133]], "relaxed_in": "r²SCAN", "starting_structure": "a calculated one from the Materials Project"}, "ground_state": {"method": "r²SCAN", "program": "dft", "energy_above_hull_meV_per_atom": 0}, "notes_on_the_results": {"notes": ["By their coarse meshes of k-points, the list's energies can be several meV off.", "Its Eu has a moment of about 6 μB, which marks it as trivalent, or nearly so. The real trivalent ion has no moment in its ground state, since its orbital moment, which is left out here, cancels its spin. r²SCAN also puts its one empty majority-spin 4f level at or just above the Fermi level, which closes any real gap or makes it far too narrow.", "The magnetic order is undecided, since the lowest states are too close to rank with confidence. One of them has opposed spins and no net moment, and the values are for another.", "This is the lowest state found from 53 collinear starts. The list's distances and energies, per Eu, are from rougher runs with fewer k-points, on the structure relaxed from parallel spins. With the full k-points, and relaxed only where that promised a gain, the best other state lies 0.6 meV per Eu higher. In the rougher runs, an opposed order at +1.6 meV per Eu has a gap in r²SCAN that is 0.12 eV wider than parallel spins'. The list leaves out further states, from +0.8 up."]}}